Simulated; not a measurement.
{"formula": "Bi2O2(SeO4)", "space_group": "Ccce", "property": "point defect", "of": {"defect": "C on O's site", "site": ["O", "16i", 0.1569, 0.1803, 0.4063]}, "method": {"name": "HSE06 supercell at one k-point, with the atoms held where r²SCAN left them after a search in PBEsol, and corrected for its size", "program": "VASP 6.6.1, with our DFT code for the band gap and the permittivities, and pydefect 0.10.1 for the correction"}, "notes": ["Only the nearest neighbours are listed, so longer bonds may be left out.", "In such a compound of Bi, HSE06's gap may be too wide as well as too narrow, and the levels' depths err with it.", "The remaining notes are on the crystal's structure and ground state.", "With spin–orbit coupling a gap in r²SCAN is usually too narrow, so it needn't be nearer the real one than the gap without."], "caution": "Some of these results are doubtful; see the notes after them.", "structure": {"origin_choice": 2, "cell": {"a": 5.727, "b": 15.221, "c": 5.746}, "sites": [["Bi", "8f", 0, 0.5788, 0.25], ["Se", "4a", 0, 0.25, 0.25], ["O", "8h", 0.25, 0, 0.0116], ["O", "16i", 0.1569, 0.1803, 0.4063]], "relaxed_in": "r²SCAN", "starting_structure": "a guess, made by putting other elements into another crystal's structure, and relaxing or resizing it with learned potentials"}, "values": {"host_band_gap_eV": 3.53, "stable_charges": null, "transition_levels": [{"charges": "+2/+1", "above_valence_band_eV": 1.79, "below_conduction_band_eV": 1.74}, {"charges": "+1/0", "above_valence_band_eV": 2.09, "below_conduction_band_eV": 1.44}, {"charges": "0/-2", "above_valence_band_eV": null, "below_conduction_band_eV": null}]}, "ground_state": {"method": "r²SCAN", "program": "our DFT code", "energy_above_hull_meV_per_atom": 9, "magnetic_order": "none"}, "notes_on_the_results": {"notes": ["Charges from +2 to −2 were calculated, in a supercell of 72 atoms whose images lie 10.0 Å apart. There, at one mean-value k-point, away from Γ, VASP relaxed 18 defect structures with PBEsol, and then, with r²SCAN, the best at each charge that the defect held. A relaxation stops, often at its first step in the second functional, once it is predicted to gain under 4 meV more in the first or 8 meV in the second, and that gain is counted. One that runs out of steps may have up to 50 meV left. The size correction (after Kumagai and Oba) uses a static permittivity of 23 to 63 by axis. Of two sites it is on the one that is lowest at a charge of −2, by 0.54 eV in PBEsol. Its other charges were started only there, and on another site its levels may differ.", "VASP then ran HSE06 on five of the defect's structures and on the perfect cell, with the atoms held. Those are the states that were stable in r²SCAN or might become so, and the hybrid hasn't tested any other charge. The valence-band top is the perfect cell's highest level, moved by r²SCAN's step from its k-point to the true top, and the gap of 3.5 eV is HSE06's by our DFT code. These values leave out spin–orbit coupling, which narrows the ground state's gap by 0.48 eV.", "The study in r²SCAN has these doubts. At a charge of −2, but for the move of the conduction-band bottom to HSE06's, electrons are bound hardly more deeply than in the perfect crystal, if at all, and may lie on the host. So that charge isn't counted. Whether a charge more negative than 0 is stable isn't known, since that turns on an energy that this method can't give. The hybrid ran only on its structures, so a level beside a charge of −2 isn't settled here either.", "As the Fermi level rises through the gap, the defect's charge seems to go from +2 to +1, then 0, then −2. (+2/+1) lies 1.79 eV above the valence-band top and 1.74 eV below the conduction-band bottom. (+1/0) lies 2.09 eV above the valence-band top and 1.44 eV below the conduction-band bottom. (0/−2) isn't settled, and came out 2.89 eV above the valence-band top and 0.64 eV below the conduction-band bottom. It takes more than one electron at once (negative U), and there the charge −1 lies 0.13 eV higher.", "Counting from the valence-band top, the study from r²SCAN's energies, in the same gap, has (+2/+1) at 1.64 eV; (+1/0) at 2.06 eV; (0/−2) at 2.93 eV. Not all of that study's levels are settled.", "At a charge of −2, it has 1 O at 1.38 Å, where O had 1 Se at 1.65 Å (of which 1 Se is now 2.00 Å away), and lies 0.6 Å off the site, and one O atom has moved 1.6 Å off its site. At a charge of 0, it has 1 O at 1.21 Å, where O had 1 Se at 1.65 Å (of which 1 Se is now 2.15 Å away), and lies 0.5 Å off the site, and one O atom has moved 1.6 Å off its site. At a charge of +1, with one unpaired electron and 44% of the atoms' spin on one Se, it has 1 O at 1.17 Å, where O had 1 Se at 1.65 Å (of which 1 Se is now 2.34 Å away), and lies 0.6 Å off the site, and one O atom has moved 1.6 Å off its site. At a charge of +2, it has 1 O at 1.14 Å, where O had 1 Se at 1.65 Å (of which 1 Se is now 2.59 Å away), and lies 1.5 Å off the site, and one Se atom has moved 0.8 Å off its site.", "At a charge of −1, HSE06 leaves a force of 0.7 eV/Å, net of any in the perfect cell, on an atom of a localised state that misses being stable by 0.13 eV, so that state might gain up to some tenths of an eV by relaxing.", "The remaining notes are on the crystal's structure and ground state.", "Without spin–orbit coupling, a wide gap in r²SCAN of an oxide of Bi is typically within about 10% of the measured edge of absorption."], "on_the_method": {"known_error": "Only two deep acceptors' levels were checked, which were 0.06 and 0.13 eV deeper than measured."}}, "run_times": {"this_property": ["Our DFT code, r²SCAN single point, 2 runs (18 atoms): 10 s (36 k-points) and 22 s (160 k-points) on 4 vCPUs (AMD EPYC).", "Our DFT code, HSE06 single point with band energies (18 atoms, 36 k-points, bands at 3 k-points): 70 s on 16 vCPUs (AMD EPYC).", "Our DFT code, r²SCAN single point with band energies (18 atoms, 72 k-points, bands at 4 k-points): 17 s on 4 vCPUs (AMD EPYC).", "Our DFT code, r²SCAN DFPT Γ-point phonons, permittivity and Born charges with their ground state (18 atoms, 75 k-points, further k-points of its own for the field's response): 56 s on 16 vCPUs (AMD EPYC).", "pydefect, finite-size charge corrections, 23 runs: 2 to 3 s each on 4 vCPUs, summing to 47 s.", "Its runs, timed or not, include those on the perfect crystal, and the semilocal search for the defect's structures."]}}